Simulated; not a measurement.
{"material": "amorphous SiO₂/largely crystalline HfO₂ with an oxide layer of 50% Sr and 50% Y", "family": "dipole layers between amorphous silica and largely crystalline hafnia", "design": {"dopant": "Sr", "codopant": "Y", "share": 50}, "added_cations_1e14_per_cm2": {"Sr": 3.63, "Y": 3.63}, "method": "Learned potentials made this structure. NEP89 quenched the two films, and PET-MAD relaxed them, and then, with every mass set to 25 u, melted the middle of the stack at 5000 K, held it at 3200 K for 4.5 ps, cooled it to 1400 K in 9 ps and then to 100 K, and relaxed it. r²SCAN at 500 eV (PAW, Γ point, dipole correction) then relaxed it for up to 12 steps, towards 0.12 eV/Å. Atoms tagged 0 stayed where the potentials put them, and those tagged 2 moved as one body. The undoped stacks' and crystalline oxides' values were calculated beforehand in the DFT code, with the same PAW files. A threshold shift is the vacuum step of a blank, which is the same stack with a layer of HfO₂, less this stack's.", "check_against_measurements": "This method missed its check: for six elements, differences between mean shifts were 0.32 V off, where 0.25 was allowed and predicting no change gives 0.44. That supports a large change's direction, and not its size. The other quantities are unchecked. Measured with Sr alone, in other stacks: the most negative of five caps of unknown dose (Kirsch et al., Applied Physics Letters, 2008), whose shifts were 0.25 to 0.6 V in size (Sivasubramani et al., VLSI Symposium 2007). Measured with Y alone, in other stacks: −0.14 V for 0.1 nm of its oxide, and −0.22 V for 0.7 nm (Zheng et al., IEEE Transactions on Electron Devices, 2022).", "limits": "There is no silicon channel, gate metal or fixed charge, and the layer was put at the interface by hand. The potentials have no explicit long-range electrostatics. PET-MAD's energies favour large dipoles more than r²SCAN's do, so it probably exaggerates differences between layers. The slab's free faces can set its gap. The melt's height is fixed by an assumed volume for each oxide, which the added thickness mostly repeats.", "note": "This is one small glass. Its step scatters from glass to glass by 0.6 to 1.2 V, depending on the layer, so only the mean of many is a prediction. A state's shares are as the DFT code divides it among the atoms, and another division would give other shares.", "zero_of_the_shifts": "The blank only adds HfO₂ to HfO₂, which should shift nothing, yet its vacuum step lies 0.26 ± 0.05 V from that of the stack with no layer, for an unknown cause. So the zero of these shifts is unsure by about that much, and those from the blank were mostly more negative than the measured ones.", "threshold_shift_of_all_cells_V": {"mean": -0.611, "standard_error": 0.078, "cells": 128, "mean_from_the_stack_with_no_layer": -0.346}, "r2SCAN": {"vacuum_step_hafnia_less_silica_eV": -0.774, "slab_gap_eV": 4.184, "highest_filled_state_shares": {"Si": 0.02, "O": 0.96, "Hf": 0.02, "Y": 0.0, "Sr": 0.01}, "lowest_empty_state_shares": {"Si": 0.0, "O": 0.4, "Hf": 0.6, "Y": 0.0, "Sr": 0.0}, "threshold_shift_V": -1.201, "largest_force_left_eV_per_angstrom": 0.081, "dopants": {"Sr": {"effective_coordination_number": 5.54, "oxygen_bond_angstrom": 2.562, "share_of_its_oxygens_on_Si": 0.85, "share_of_its_oxygens_on_Hf": 0.2}, "Y": {"effective_coordination_number": 5.23, "oxygen_bond_angstrom": 2.264, "share_of_its_oxygens_on_Si": 0.63, "share_of_its_oxygens_on_Hf": 0.37}}, "Si_O_Si_bridges": 38, "oxygens_on_one_Si": 20, "O_O_bonds": 0}, "structure_from_the_learned_potentials": {"cell_angstrom": [10.5, 10.5, 29.0], "elements": "Si Si O O O Si O Si Si O O Si O O Si O O O O O O Si O O Si Si Si Si O O O Si O O O O Si O Si O O O O O Si O O O Si O O Si O Si O O Si O O O Si O Si O O O O O Si O Si O O O O Hf O Hf O Hf O O Hf O Hf Hf O O Hf O O O Hf O Hf O Hf O O O Hf O Hf O Hf Hf O Hf O O O O O O O O O O O O Hf O O O O Hf Hf O O Hf O O O Hf Hf Hf O Hf O O Hf O O O Y O O Y Sr O O O O Y O Sr O Sr O O Y Sr", "tags": "011011000100011110110110101111011001110111111100100100111010000011000100212111112222122221121212211111221112212111212121221212121222212221112211111111111111111111", "positions_angstrom": [[5.265, 9.789, 6.176], [7.412, 5.834, 9.205], [4.191, 5.235, 13.224], [4.364, 3.748, 6.58], [8.501, 5.307, 10.359], [2.613, 5.274, 13.55], [2.082, 4.79, 7.231], [4.171, 7.804, 8.189], [0.012, 1.104, 6.902], [4.95, 9.81, 11.333], [4.382, 6.175, 7.908], [0.307, 8.926, 5.911], [2.952, 1.602, 7.386], [1.344, 1.532, 12.098], [9.241, 8.877, 11.172], [1.816, 3.97, 12.943], [0.443, 5.782, 11.026], [5.263, 8.869, 7.553], [10.16, 3.375, 11.286], [10.135, 2.619, 13.798], [6.665, 4.502, 8.701], [6.194, 9.145, 12.24], [1.776, 2.914, 9.148], [0.81, 10.486, 6.014], [1.059, 10.425, 12.36], [8.231, 9.89, 6.148], [7.354, 6.068, 16.844], [0.422, 6.556, 12.463], [5.427, 8.701, 16.396], [2.061, 6.64, 12.723], [0.596, 0.721, 8.401], [8.758, 2.952, 14.758], [10.343, 5.943, 13.83], [3.448, 6.298, 5.54], [4.139, 8.991, 5.25], [9.829, 7.784, 12.231], [3.5, 9.67, 10.597], [6.69, 2.649, 10.834], [2.056, 1.378, 8.719], [6.164, 6.029, 15.783], [9.424, 8.3, 9.7], [8.761, 6.211, 16.113], [6.365, 6.811, 9.924], [5.151, 3.368, 16.414], [9.99, 4.695, 10.292], [4.726, 1.11, 15.322], [1.498, 8.148, 5.12], [10.365, 4.466, 8.707], [0.648, 2.927, 12.547], [6.758, 9.815, 5.489], [2.825, 8.132, 7.33], [5.852, 3.425, 9.698], [8.307, 6.558, 8.0], [2.994, 7.885, 5.723], [3.76, 8.186, 9.765], [3.0, 0.385, 9.636], [4.118, 2.08, 16.436], [8.932, 0.849, 6.539], [10.126, 10.223, 11.457], [9.318, 9.075, 5.222], [3.603, 5.219, 6.8], [0.397, 2.699, 6.792], [4.455, 2.186, 7.187], [5.073, 0.924, 6.35], [4.717, 4.333, 10.434], [2.424, 5.482, 15.139], [5.297, 2.321, 8.586], [10.45, 8.149, 7.329], [1.056, 3.74, 7.901], [6.507, 10.07, 13.506], [9.045, 8.014, 8.159], [8.076, 9.159, 7.581], [2.062, 5.664, 23.82], [5.591, 7.105, 19.961], [9.058, 5.664, 23.817], [9.033, 8.746, 18.24], [7.116, 9.922, 18.27], [3.813, 5.864, 19.733], [2.187, 1.839, 19.734], [7.314, 0.78, 19.774], [9.051, 2.854, 23.876], [2.057, 0.413, 23.826], [0.309, 1.705, 23.454], [0.313, 0.452, 21.871], [9.111, 3.251, 18.344], [9.065, 9.543, 22.357], [9.063, 0.415, 23.828], [0.308, 3.178, 22.068], [3.81, 6.954, 23.453], [7.297, 4.835, 18.004], [5.663, 4.576, 20.161], [5.56, 8.103, 23.88], [7.326, 6.042, 19.827], [5.556, 0.413, 23.813], [2.002, 8.477, 18.32], [7.318, 0.446, 21.87], [2.061, 4.291, 22.349], [9.065, 4.555, 20.045], [2.012, 9.837, 20.24], [8.027, 1.498, 14.758], [5.63, 3.285, 18.496], [5.528, 9.814, 20.23], [9.055, 4.289, 22.351], [7.296, 5.7, 21.87], [0.244, 5.987, 19.718], [3.853, 0.591, 19.772], [4.399, 1.617, 18.0], [5.553, 4.293, 22.353], [2.062, 2.856, 23.877], [8.994, 7.129, 19.959], [2.06, 8.106, 23.878], [2.058, 7.049, 19.771], [2.048, 7.87, 16.408], [3.71, 9.625, 18.36], [7.314, 8.424, 22.068], [7.358, 2.204, 18.169], [5.555, 5.661, 23.831], [9.092, 1.862, 19.939], [3.798, 0.444, 21.865], [7.68, 9.292, 11.416], [5.561, 9.535, 22.349], [5.553, 2.854, 23.877], [0.432, 9.875, 18.153], [3.811, 8.42, 22.06], [9.091, 9.85, 20.064], [3.805, 1.704, 23.446], [1.966, 3.314, 18.376], [3.807, 3.168, 22.052], [3.766, 4.326, 18.423], [7.309, 6.953, 23.454], [0.313, 8.424, 22.058], [0.314, 5.701, 21.866], [7.303, 3.174, 22.058], [0.35, 0.686, 19.741], [0.313, 6.957, 23.448], [2.062, 9.542, 22.351], [3.814, 5.697, 21.869], [5.49, 8.579, 18.46], [1.95, 4.56, 20.198], [5.891, 7.603, 12.592], [7.306, 1.707, 23.449], [9.065, 8.104, 23.88], [7.81, 3.955, 13.929], [7.291, 7.305, 17.98], [4.113, 7.017, 15.868], [9.271, 3.307, 16.24], [8.819, 9.434, 16.4], [4.669, 6.294, 11.166], [0.162, 0.57, 15.87], [2.534, 2.483, 16.529], [0.438, 4.717, 18.03], [5.586, 1.882, 20.06], [0.824, 10.085, 13.863], [0.481, 6.225, 16.073], [4.009, 7.037, 18.033], [7.864, 6.362, 13.786], [2.267, 9.528, 11.646], [8.125, 1.386, 12.082], [0.1, 7.332, 18.074], [0.26, 2.077, 18.131], [6.753, 10.34, 15.687], [5.512, 3.199, 13.925]]}, "structure_after_r2SCAN": {"cell_angstrom": [10.5, 10.5, 29.0], "elements": "Si Si O O O Si O Si Si O O Si O O Si O O O O O O Si O O Si Si Si Si O O O Si O O O O Si O Si O O O O O Si O O O Si O O Si O Si O O Si O O O Si O Si O O O O O Si O Si O O O O Hf O Hf O Hf O O Hf O Hf Hf O O Hf O O O Hf O Hf O Hf O O O Hf O Hf O Hf Hf O Hf O O O O O O O O O O O O Hf O O O O Hf Hf O O Hf O O O Hf Hf Hf O Hf O O Hf O O O Y O O Y Sr O O O O Y O Sr O Sr O O Y Sr", "tags": "011011000100011110110110101111011001110111111100100100111010000011000100212111112222122221121212211111221112212111212121221212121222212221112211111111111111111111", "positions_angstrom": [[5.265, 9.789, 6.176], [7.407, 5.842, 9.199], [4.223, 5.341, 13.098], [4.364, 3.748, 6.58], [8.497, 5.348, 10.364], [2.643, 5.326, 13.418], [2.082, 4.79, 7.231], [4.171, 7.804, 8.189], [0.012, 1.104, 6.902], [5.024, 9.94, 11.125], [4.382, 6.175, 7.908], [0.307, 8.926, 5.911], [2.952, 1.602, 7.386], [1.406, 1.587, 11.978], [9.317, 8.941, 11.095], [1.921, 4.006, 12.775], [0.488, 5.9, 10.833], [5.263, 8.869, 7.553], [10.216, 3.449, 11.194], [10.171, 2.722, 13.637], [6.665, 4.502, 8.701], [6.217, 9.281, 12.083], [1.786, 2.916, 9.14], [0.81, 10.486, 6.014], [1.101, 10.488, 12.24], [8.231, 9.89, 6.148], [7.298, 6.363, 16.411], [0.496, 6.625, 12.288], [5.349, 8.982, 15.979], [2.135, 6.691, 12.536], [0.596, 0.721, 8.401], [8.717, 3.196, 14.434], [10.386, 5.9, 13.565], [3.448, 6.298, 5.54], [4.139, 8.991, 5.25], [9.946, 7.892, 12.159], [3.535, 9.707, 10.539], [6.643, 2.672, 10.846], [2.056, 1.378, 8.719], [6.129, 6.328, 15.341], [9.48, 8.28, 9.667], [8.713, 6.536, 15.699], [6.357, 6.825, 9.899], [5.077, 3.594, 15.927], [9.999, 4.768, 10.248], [4.613, 1.348, 14.811], [1.498, 8.148, 5.12], [10.365, 4.466, 8.707], [0.719, 2.992, 12.42], [6.758, 9.815, 5.489], [2.825, 8.132, 7.33], [5.833, 3.438, 9.688], [8.307, 6.558, 8.0], [2.994, 7.885, 5.723], [3.749, 8.202, 9.746], [3.008, 0.4, 9.595], [4.035, 2.316, 15.942], [8.932, 0.849, 6.539], [10.205, 10.296, 11.278], [9.318, 9.075, 5.222], [3.603, 5.219, 6.8], [0.397, 2.699, 6.792], [4.455, 2.186, 7.187], [5.073, 0.924, 6.35], [4.704, 4.343, 10.432], [2.401, 5.603, 14.969], [5.297, 2.321, 8.586], [10.45, 8.149, 7.329], [1.056, 3.74, 7.901], [6.552, 10.31, 13.245], [9.045, 8.014, 8.159], [8.076, 9.159, 7.581], [1.975, 5.946, 23.348], [5.507, 7.39, 19.55], [8.97, 5.946, 23.345], [8.952, 9.013, 17.818], [7.018, 10.197, 17.822], [3.744, 6.113, 19.262], [2.116, 2.11, 19.244], [7.212, 1.066, 19.318], [8.963, 3.136, 23.404], [1.969, 0.695, 23.354], [0.221, 1.987, 22.982], [0.225, 0.734, 21.399], [9.011, 3.534, 17.948], [8.977, 9.825, 21.885], [8.975, 0.697, 23.356], [0.22, 3.46, 21.596], [3.722, 7.236, 22.981], [7.219, 5.119, 17.548], [5.58, 4.851, 19.672], [5.472, 8.386, 23.408], [7.227, 6.322, 19.377], [5.468, 0.695, 23.341], [1.912, 8.751, 17.87], [7.23, 0.728, 21.398], [1.973, 4.573, 21.877], [8.978, 4.841, 19.606], [1.92, 10.118, 19.776], [7.986, 1.749, 14.479], [5.541, 3.546, 17.989], [5.443, 10.102, 19.764], [8.968, 4.571, 21.879], [7.208, 5.982, 21.398], [0.168, 6.27, 19.281], [3.77, 0.871, 19.296], [4.364, 1.83, 17.494], [5.465, 4.575, 21.881], [1.975, 3.138, 23.405], [8.902, 7.404, 19.517], [1.972, 8.388, 23.406], [1.997, 7.313, 19.302], [1.997, 8.099, 15.989], [3.617, 9.881, 17.912], [7.227, 8.706, 21.596], [7.284, 2.466, 17.706], [5.468, 5.944, 23.359], [8.994, 2.138, 19.512], [3.71, 0.726, 21.393], [7.746, 9.289, 11.317], [5.473, 9.817, 21.877], [5.465, 3.136, 23.405], [0.349, 10.15, 17.718], [3.723, 8.702, 21.588], [9.0, 10.131, 19.607], [3.717, 1.986, 22.974], [1.879, 3.586, 17.9], [3.719, 3.45, 21.58], [3.682, 4.568, 17.954], [7.222, 7.235, 22.982], [0.225, 8.706, 21.586], [0.227, 5.983, 21.394], [7.215, 3.456, 21.586], [0.269, 0.967, 19.291], [0.225, 7.239, 22.976], [1.974, 9.824, 21.879], [3.726, 5.979, 21.397], [5.392, 8.838, 18.034], [1.869, 4.828, 19.729], [5.788, 7.782, 12.48], [7.218, 1.989, 22.977], [8.977, 8.386, 23.408], [7.821, 4.115, 13.478], [7.205, 7.586, 17.55], [4.087, 7.291, 15.41], [9.172, 3.684, 15.88], [8.742, 9.712, 15.994], [4.616, 6.348, 11.117], [0.083, 0.857, 15.553], [2.445, 2.695, 16.085], [0.36, 5.002, 17.601], [5.483, 2.173, 19.583], [0.775, 10.135, 13.714], [0.435, 6.445, 15.744], [3.988, 7.27, 17.579], [7.866, 6.478, 13.396], [2.339, 9.568, 11.62], [8.228, 1.422, 11.951], [0.022, 7.619, 17.662], [0.158, 2.363, 17.702], [6.697, 10.631, 15.433], [5.516, 3.193, 13.311]]}, "run_times": ["melt and quench of 2 cells with the learned potential PET-MAD, 64 runs (162 atoms): 1,998 to 7,492 s each on 4 vCPUs (AMD EPYC, Intel Xeon).", "r²SCAN relaxation, 128 runs (162 atoms): 122 to 1,138 s each on 16 vCPUs (AMD EPYC, Intel Xeon).", "HSE06 single point, 4 runs (162 atoms): 464 to 1,174 s each on 16 vCPUs (AMD EPYC, Intel Xeon)."]}